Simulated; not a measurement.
{"formula": "Sr2ZrPd3Sb4", "space_group": "P-4m2", "property": "relaxed structure and formation energy", "method": {"name": "r²SCAN", "program": "dft", "known_error": "On compounds other than oxides and halides in our tests, it missed measured formation enthalpies by 0.06 eV per atom and volumes by 1.6% on average. Its competing phases and elements may have used any of our builds. Put on one zero, their energies agreed within 0.13 meV per atom in nine of ten, but about one magnetic run in fifty ended in another state."}, "notes": ["A learned potential took the relaxation's first steps, and DFT finished it. No distortion of lower symmetry was looked for, except any that an order of spins or orbitals brings, so the crystal may be unstable against one.", "The values with spin–orbit coupling rest on a further run, with no atom moved. All the others leave it out.", "The hull is built from a list of measured and predicted phases of these elements, in the same method. Most of those were relaxed by a learned potential and then loosely by DFT, which in a few left the potential's cell as it was.", "In our tests the cohesive energies of 22 transition metals missed by 0.4 eV per atom on average, and a compound carries its elements' errors in proportion.", "The states at the Fermi level are averaged over about 0.1 eV.", "A label such as Pd1 counts that element's sites, in the structure's order.", "Our list of phases has no other structure of this formula, so none was compared."], "structure": {"cell": {"a": 4.593, "c": 11.658}, "sites": [["Sr", "2g", 0, 0.5, 0.2659], ["Zr", "1a", 0, 0, 0], ["Pd", "1b", 0.5, 0.5, 0], ["Pd", "2g", 0, 0.5, 0.6263], ["Sb", "1c", 0.5, 0.5, 0.5], ["Sb", "1d", 0, 0, 0.5], ["Sb", "2g", 0, 0.5, 0.8575]], "relaxed_in": "r²SCAN", "before_relaxation": {"source": "a calculated one from the Alexandria database", "space_group": "P-4m2", "cell": {"a": 4.598, "c": 11.819}, "sites": [["Sr", "2g", 0, 0.5, 0.263], ["Zr", "1a", 0, 0, 0], ["Pd", "1b", 0.5, 0.5, 0], ["Pd", "2g", 0, 0.5, 0.6298], ["Sb", "1c", 0.5, 0.5, 0.5], ["Sb", "1d", 0, 0, 0.5], ["Sb", "2g", 0, 0.5, 0.858]]}}, "values": {"formation_energy_eV_per_atom": -0.857, "energy_above_hull_meV_per_atom": 59, "cohesive_energy_eV_per_atom": 4.03, "band_gap_eV": 0.0, "states_at_fermi_level_per_eV_per_atom": 0.41, "unenhanced_sommerfeld_coefficient_mJ_per_K2_per_mol_of_atoms": 0.97, "density_g_per_cm3": 7.24, "volume_Å3_per_atom": 24.6, "magnetic_order": "none", "formation_energy_with_spin_orbit_eV_per_atom": -0.853, "band_gap_with_spin_orbit_eV": 0.0, "states_at_fermi_level_with_spin_orbit_per_eV_per_atom": 0.41, "dimensions_of_bonding": 3, "is_polar": false, "nearest_neighbours_Å": {"Pd–Sb": 2.7, "Zr–Sb": 2.83, "Sr–Pd": 3.48}, "neighbours": {"Sr": "6 Pd (4 at 3.48 and 2 at 3.86 Å), 8 Sb (4 at 3.55 and 4 at 3.57 Å) and 2 Zr at 3.86 Å", "Zr": "4 Sb at 2.83 Å, 4 Pd at 3.25 Å and 4 Sr at 3.86 Å", "Pd1": "4 Sb at 2.83 Å, 4 Zr at 3.25 Å and 4 Sr at 3.86 Å", "Pd2": "5 Sb (1 at 2.70 and 4 at 2.73 Å) and 4 Sr at 3.48 Å", "Sb1 and Sb2": "4 Pd at 2.73 Å, 4 Sb at 3.25 Å and 4 Sr at 3.57 Å [distorted cuboctahedron]", "Sb3": "3 Pd (1 at 2.70 and 2 at 2.83 Å), 2 Zr at 2.83 Å and 4 Sr at 3.55 Å"}, "lowest_mixture_of_other_formulas": [{"formula": "Zr3Pd4Sb4", "space_group": "I-42m", "share_of_atoms": 0.367, "formation_energy_eV_per_atom": -0.832, "structure_is_from": "OQMD"}, {"formula": "SrPd2Sb2", "space_group": "P4/nmm", "share_of_atoms": 0.25, "formation_energy_eV_per_atom": -0.828, "structure_is_from": "the Materials Project"}, {"formula": "SrSb", "space_group": "P-62m", "share_of_atoms": 0.2, "formation_energy_eV_per_atom": -1.17, "structure_is_by_analogy": true}, {"formula": "Sr3Pd4Sb4", "space_group": "Immm", "share_of_atoms": 0.183, "formation_energy_eV_per_atom": -0.929, "structure_is_from": "Alexandria"}], "energy_above_that_mixture_meV_per_atom": 59}, "notes_on_the_results": {"notes": ["The formation energy is relative to fcc Sr (ferromagnetic in r²SCAN, unlike the real metal; the moments lower that metal by about 8 meV per Sr atom), ω-Zr (lower in r²SCAN than its usual form), fcc Pd (ferromagnetic in r²SCAN, unlike the real metal; the moments lower that metal by about 10 meV per Pd atom) and rhombohedral Sb.", "No lower state came from starting with parallel or opposed spins. The first, coarse run had moments, which died in the relaxation."]}, "run_times": {"relaxation_and_ground_state": ["The learned potential PET-MAD, first guess at the structure, which DFT may not use (10 atoms): 9 s on 4 vCPUs (Intel Xeon).", "r²SCAN single point, 8 runs: from 13 s (10 atoms, 128 k-points, light settings) to 61 s (20 atoms, 64 k-points, spin-polarised, light settings) on 4 vCPUs (AMD EPYC), summing to 4.1 min.", "r²SCAN single point (20 atoms, 64 k-points, spin-polarised, light settings): 16 s on 16 vCPUs (AMD EPYC).", "r²SCAN relaxation, 2 runs (10 atoms, 144 k-points, spin-polarised, 5 steps): 23 to 25 s each on 16 vCPUs (AMD EPYC).", "r²SCAN single point with band energies (10 atoms, 196 k-points, bands at 101 k-points): 17 s on 16 vCPUs (AMD EPYC).", "r²SCAN single point with density of states (10 atoms, 147 k-points, 1,176-point k-mesh for the density of states): 19 s on 16 vCPUs (AMD EPYC).", "r²SCAN+SOC single point with density of states (10 atoms, 147 k-points, 1,176-point k-mesh for the density of states): 55 s on 16 vCPUs (AMD EPYC).", "Together these used 58 vCPU-minutes."]}}